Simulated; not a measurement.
{"formula": "MnFeTi2O6", "space_group": "P1", "property": "lattice thermal conductivity", "of": {"temperature_K": 600}, "method": {"name": "the phonons' Boltzmann equation with three-phonon, four-phonon and isotope scattering but none by spins, and wave-like tunnelling between branches, on forces from r²SCAN+U", "program": "The DFT code, phono3py 4.13 and FourPhonon 1.3, with our own scripts for the force constants", "known_error": "In our test of r²SCAN near 300 K on 7 crystals with such strongly damped phonons, it was typically a factor of 1.4 from the measured value, and mostly too low. None of those was a metal or a magnet, or held hydrogen."}, "notes": ["The crystal is taken as perfectly ordered, and any mixing of its elements on one kind of site, as in a solid solution, would usually lower the conductivity, and greatly if their masses differ widely.", "The conductivity is a mean over directions, for the perfect lattice as it is at 0 K, whether or not that survives to this temperature.", "The force constants were fitted to the forces in 142 randomly displaced supercells, with Born charges found by perturbation theory with PBEsol+U, on the crystal as relaxed in that, with a U of 3.5 eV on Fe and 3.9 eV on Mn.", "The forces are those of the antiferromagnetic state that was calculated, at 0 K. Heat that the spins carry is left out, and so is their scattering of phonons. That scattering would lower the lattice's part, above all where the spins are disordered. In our test at 300 K, MnF₂, MnO and MnTe, and NiO and Fe₂O₃ with a U, came out at 0.7 to 1.4 times their measured conductivities, but Cr₂O₃ at 3.4 times.", "The strongest bonds set the cubic forces' share, which says little of a loosely held atom.", "The carriers' medians are weighted by the heat that each mode carries, and that of the free path needn't be the product of the other two. These medians follow whichever modes still carry the heat, so more scattering can raise them.", "Branches are counted from the lowest at each wavevector.", "The phonons' mesh has 1,089 wavevectors, and a listed mode's share of the heat is that of all its equivalent wavevectors together. The modes nearest Γ also stand for the longer waves that the mesh misses, so their shares, and those of the lowest frequencies, depend on the mesh.", "Tunnelling between branches is in the conductivity, and is left out of the shares of the heat and of the medians.", "An element's sites are numbered in the order in which the structure lists them.", "The heat capacity and the diffusivity too are the vibrations' alone.", "Wavevectors q are in the reciprocal axes of the conventional cell.", "The remaining notes are on the crystal's structure and ground state.", "In our tests on oxides, the gap in r²SCAN with a U missed measured ones by 0.5 eV on average, and was about as often too wide as too narrow.", "r²SCAN+U can choose the wrong magnetic order, or give one to a crystal that really has none."], "caution": "Some of these results are doubtful; see the notes after them.", "structure": {"cell": {"a": 5.111, "b": 5.114, "c": 5.552, "alpha": 91.15, "beta": 116.32, "gamma": 119.56}, "sites": [["Mn", "1a", 0, 0, 0], ["Fe", "1a", 0.4272, 0.7105, 0.1435], ["Ti", "1a", 0.0097, 0.5025, 0.5165], ["Ti", "1a", 0.425, 0.2095, 0.6349], ["O", "1a", 0.214, 0.7911, 0.3442], ["O", "1a", 0.2371, 0.9198, 0.8094], ["O", "1a", 0.4953, 0.5729, 0.8197], ["O", "1a", 0.5533, 0.4064, 0.348], ["O", "1a", 0.8862, 0.3109, 0.808], ["O", "1a", 0.9438, 0.1364, 0.3464]], "relaxed_in": "r²SCAN+U (U = 1.7 eV on Mn, 2.5 eV on Fe and 1.4 eV on Ti)", "starting_structure": "a calculated one from the Materials Project"}, "values": {"conductivity_W_per_m_K": 3.9, "conductivity_by_axis_W_per_m_K": {"a": 4.0, "b": 4.0, "c": 3.7}, "principal_conductivities_W_per_m_K": [3.5, 4.0, 4.1], "isotopically_pure_conductivity_W_per_m_K": 3.9, "conductivity_in_100_nm_grains_W_per_m_K": 3.1, "conductivity_by_axis_within_one_100_nm_grain_W_per_m_K": {"a": 3.3, "b": 3.3, "c": 3.0}, "frequency_below_which_heat_is_carried_in_100_nm_grains_cm-1": {"50%": 93, "90%": 276}, "percent_of_heat_by_the_lowest_three_branches_in_100_nm_grains": 76, "lattice_thermal_diffusivity_mm2_per_s": 1.1, "isochoric_heat_capacity_MJ_per_m3_K": 3.57, "heat_carriers": {"median_free_path_nm": 17, "median_speed_km_per_s": 3.8, "median_lifetime_ps": 3.8, "percent_of_heat_capacity_that_carries_half_the_heat": 0.5}, "frequency_below_which_heat_is_carried_cm-1": {"50%": 76, "90%": 237}, "percent_of_heat_by_frequency_cm-1": {"0 to 50": 19, "50 to 100": 46, "100 to 150": 17, "150 to 200": 5, "200 to 250": 4, "250 to 300": 2, "300 to 350": 1, "350 to 400": 1, "over 400": 5}, "percent_of_heat_by_branch": {"1": 20, "2": 32, "3": 30, "4": 1, "5": 2, "6": 2, "7 to 30": 14}, "modes_that_carry_the_most_heat": [{"branch": 3, "at": "q = (0, 0, 1/9)", "equivalent_wavevectors": 2, "frequency_cm-1": 56, "speed_km_per_s": 7.1, "lifetime_ps": 18, "percent_of_heat": 3.9}, {"branch": 3, "at": "q = (1/11, −1/11, 0)", "equivalent_wavevectors": 2, "frequency_cm-1": 58, "speed_km_per_s": 8.1, "lifetime_ps": 13, "percent_of_heat": 3.3}, {"branch": 3, "at": "q = (0, 1/11, 0)", "equivalent_wavevectors": 2, "frequency_cm-1": 57, "speed_km_per_s": 7.9, "lifetime_ps": 12, "percent_of_heat": 3.1}, {"branch": 3, "at": "q = (1/11, 0, −1/9)", "equivalent_wavevectors": 2, "frequency_cm-1": 62, "speed_km_per_s": 8.0, "lifetime_ps": 9.6, "percent_of_heat": 2.6}, {"branch": 2, "at": "q = (0, 1/11, −1/9)", "equivalent_wavevectors": 2, "frequency_cm-1": 37, "speed_km_per_s": 4.0, "lifetime_ps": 29, "percent_of_heat": 1.9}, {"branch": 2, "at": "q = (−1/11, 1/11, 1/9)", "equivalent_wavevectors": 2, "frequency_cm-1": 37, "speed_km_per_s": 4.1, "lifetime_ps": 26, "percent_of_heat": 1.7}, {"branch": 1, "at": "q = (1/11, 0, 0)", "equivalent_wavevectors": 2, "frequency_cm-1": 31, "speed_km_per_s": 4.2, "lifetime_ps": 23, "percent_of_heat": 1.6}, {"branch": 3, "at": "q = (1/11, 0, 0)", "equivalent_wavevectors": 2, "frequency_cm-1": 59, "speed_km_per_s": 7.5, "lifetime_ps": 6.3, "percent_of_heat": 1.4}], "heat_capacity_weighted_anharmonic_linewidth_percent_of_frequency": 5.8, "cubic_forces_at_classical_thermal_displacements_percent_of_harmonic": 22, "four_phonon_percent_of_heat_carrying_phonons_scattering": 11, "tunnelling_percent_of_conductivity": 21}, "ground_state": {"method": "r²SCAN+U", "program": "dft", "energy_above_hull_meV_per_atom": 0, "magnetic_order": "antiferromagnetic"}, "notes_on_the_results": {"notes": ["The direction of the lowest principal value lies 13° from the normal to a and b.", "The conductivity would be 9% higher without four-phonon scattering, and unchanged in the relaxation-time approximation.", "Our own correction for the longest sound waves, which phono3py's mesh samples poorly, gives 12% of the conductivity.", "The grains' walls are taken to scatter every phonon. The conductivity in grains includes 0.83 W/(m K) of tunnelling, which was calculated again with the walls' scattering added to the modes' widths. The values by axis within one grain include tunnelling.", "Tunnelling isn't calculated again for the mean values without four-phonon scattering and with one isotope of each element, but is held at 0.82 W/(m K).", "By the fitted force constants, the lowest optical mode at Γ is 165 cm⁻¹, with 52% of its kinetic energy on Mn, 33% on Fe and 12% on Ti; and the lowest mode of the waves that double the cell, at q = (0, 0, 1/2), is 100 cm⁻¹, moving the atoms mostly along b, with 46% of its kinetic energy on Ti (25% on Ti2 and 21% on Ti1), 31% on O and 22% on Mn. A mode can be low because its atoms are heavy, so these shares needn't show which atom is held most loosely.", "At 600 K its phonons are strongly damped. Heat then also shifts their frequencies, which is left out, and can change the value by a third or more.", "A separate calculation of its harmonic spectrum, by frozen waves, found no imaginary mode at its own wavevectors."]}, "run_times": {"this_property": ["Drawing of randomly displaced supercells: 3 s on 4 vCPUs (AMD EPYC).", "r²SCAN+U single point, 146 runs (spin-polarised): from 25 s (60 atoms, 4 k-points) to 5.5 min (100 atoms, 6 k-points) on 16 vCPUs, summing to 3.5 h.", "PBEsol+U single point, 4 runs (20 atoms, spin-polarised): from 20 s (24 k-points, light settings) to 39 s (48 k-points) on 4 vCPUs (AMD EPYC), summing to 1.7 min.", "PBEsol+U single point (20 atoms, 192 k-points, spin-polarised): 56 s on 16 vCPUs (AMD EPYC).", "PBEsol+U search for the lowest filling of the orbitals, 2 runs (20 atoms, 12 k-points, spin-polarised, light settings): 23 to 42 s each on 4 vCPUs (AMD EPYC).", "PBEsol+U relaxation (20 atoms, 48 k-points, spin-polarised, 6 steps): 22 s on 16 vCPUs (AMD EPYC).", "PBEsol+U single point with band energies, 3 runs (20 atoms, 192 k-points, spin-polarised): from 42 s (bands at 30 k-points) to 80 s (bands at 132 k-points) on 16 vCPUs (AMD EPYC), summing to 3.0 min.", "PBEsol+U DFPT permittivity and Born charges with their ground state (20 atoms, 72 k-points, 288-point k-mesh for the field's response in a reduced basis, spin-polarised): 7.6 min on 32 vCPUs (AMD EPYC).", "phono3py and FourPhonon, phonon Boltzmann transport with three-phonon scattering and randomly sampled four-phonon processes, after a fit of force constants to given forces (10 atoms, 1,089 three-phonon q-points): 26 min on 16 vCPUs (AMD EPYC).", "Together these used 68 vCPU-hours."]}}